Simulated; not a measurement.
{"series": "MoOCl*, on the clean faces of conductors", "what_changes": "the face", "about": "These values are gathered from the members' own records, and the series may have further members that aren't given here. A pair of members is compared in the methods that have both. The methods disagree on it if two put it in opposite orders, each by more than any stated margin, and it's otherwise too close to tell if one is within that margin. Signs are counted likewise. A percentage is null where the mean size is within the margin. Agreement between methods doesn't show that they're right.", "quantities": [{"quantity": "the energy of MoOCl(g) → MoOCl*, in eV", "methods_and_checks": ["Plane-wave PAW DFT. rev-vdW-DF2 made the structures and vibrations, from starts that learned potentials proposed, and r²SCAN+rVV10, optB88-vdW and RPBE are single points on those structures. optB88-vdW is close kin to rev-vdW-DF2, so their agreement shows little, and RPBE has no dispersion, so it binds large fragments too weakly. A star marks what is adsorbed. Each fragment is alone in its cell on a clean face, where a film that grows is crowded and rough. Energies are electronic, with no zero-point energy unless they say so. Against 9 binding energies of H, O and small molecules on Ru, Rh and Ir, derived from measurements, the mean absolute error was 0.33 eV (29% of the mean size) in rev-vdW-DF2, 0.49 (43%) in r²SCAN+rVV10, 0.33 (29%) in optB88-vdW and 0.29 (25%) in RPBE. In rev-vdW-DF2, all of them were too strong. RPBE's error is mostly that of NH₃ and two alkanes, which it binds too weakly or not at all. In rev-vdW-DF2, 7 differences between them of over 0.2 eV (0.61 on average) were 25% off, and 100% had the right sign. So rev-vdW-DF2 missed our pass mark (0.2 eV and 25%, with differences under 50% off and 85% right in sign). Trends between faces are barely tested. No measured case had a halogen, a precursor or a large ligand, or was on Mo or a compound. In all 26 whole reactions that were checked against tabulated enthalpies (of metal halides, carbonyls and RuO₄), all four methods put the way from the gaseous precursor to the film too far uphill, by a mean 1.6 to 1.9 eV a molecule (47% to 57% of the mean size). Their spread doesn't show this error, and how it's shared among the steps is unknown."], "members": [{"member": "Mo₃Si(110)", "rev-vdW-DF2": -5.2, "r²SCAN+rVV10": -5.09, "optB88-vdW": -5.09, "RPBE": -3.94}, {"member": "hexagonal MoSi₂(10-11)", "rev-vdW-DF2": -5.46, "r²SCAN+rVV10": -5.34, "optB88-vdW": -5.43, "RPBE": -3.91}, {"member": "tetragonal MoSi₂(110)", "rev-vdW-DF2": -5.46, "r²SCAN+rVV10": -5.36, "optB88-vdW": -5.38, "RPBE": -4.1}, {"member": "tetragonal MoSi₂(112)", "rev-vdW-DF2": -5.7, "r²SCAN+rVV10": -5.76, "optB88-vdW": -5.59, "RPBE": -4.57}, {"member": "β-Mo₂N(001)", "rev-vdW-DF2": -5.97, "r²SCAN+rVV10": -5.95, "optB88-vdW": -5.88, "RPBE": -4.45}], "agreement": {"margin": 0.05, "all methods but RPBE": {"on_each_member's_sign": {"agree": 5, "disagree": 0}, "on_each_pair's_order": {"agree": 9, "disagree": 0, "too_close_to_tell": 1}}, "all methods": {"on_each_member's_sign": {"agree": 5, "disagree": 0}, "on_each_pair's_order": {"agree": 7, "disagree": 1, "too_close_to_tell": 2}}, "r²SCAN+rVV10 against rev-vdW-DF2": {"on_each_member's_sign": {"agree": 5, "disagree": 0}, "on_each_pair's_order": {"agree": 9, "disagree": 0, "too_close_to_tell": 1}, "mean_difference": 0.058, "mean_absolute_difference_as_percent_of_the_mean_size": 1.5, "mean_absolute_difference_in_changes_between_members_as_percent_of_their_mean_size": 25.3}, "optB88-vdW against rev-vdW-DF2": {"on_each_member's_sign": {"agree": 5, "disagree": 0}, "on_each_pair's_order": {"agree": 9, "disagree": 0, "too_close_to_tell": 1}, "mean_difference": 0.084, "mean_absolute_difference_as_percent_of_the_mean_size": 1.5, "mean_absolute_difference_in_changes_between_members_as_percent_of_their_mean_size": 10.7}, "RPBE against rev-vdW-DF2": {"on_each_member's_sign": {"agree": 5, "disagree": 0}, "on_each_pair's_order": {"agree": 7, "disagree": 1, "too_close_to_tell": 2}, "mean_difference": 1.36, "mean_absolute_difference_as_percent_of_the_mean_size": 24.5, "mean_absolute_difference_in_changes_between_members_as_percent_of_their_mean_size": 61.8}}}]}